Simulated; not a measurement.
{"formula": "Sn5Se4", "space_group": "P2_1/c", "property": "electric field gradients and quadrupole couplings", "method": {"name": "r²SCAN+rVV10", "program": "dft", "known_error": "In our tests on 74 crystals, 83 quadrupole couplings of various elements lay typically 10% from the measured ones, and within 25% four times in five, though small ones can be far off."}, "notes": ["The gradients are for atoms at rest. Vzz is the tensor's principal value of largest size. A site's number counts its element's sites in the structure's order.", "Spin–orbit coupling is left out, which can move the gradients at and beside Sn. In our tests it moved some heavy elements' by next to nothing, and Bi's in Bi₂Se₃ by over half."], "caution": "Some of these results are doubtful; see the notes after them.", "values": {"sites": {"Sn1": {"Vzz_1e21_V_per_m2": -31.3, "asymmetry": 0.36}, "Sn2": {"Vzz_1e21_V_per_m2": -14.5, "asymmetry": 0.22}, "Sn3": {"Vzz_1e21_V_per_m2": -14.1, "asymmetry": 0.95}, "Se1": {"Vzz_1e21_V_per_m2": -11.8, "asymmetry": 1.0}, "Se2": {"Vzz_1e21_V_per_m2": 16.0, "asymmetry": 0.36, "Vzz_axis": "at 23° to its shortest bond (to Sn)"}}}, "structure": {"cell": {"a": 7.654, "b": 5.778, "c": 12.435, "beta": 109.32}, "sites": [["Sn", "2a", 0, 0, 0], ["Sn", "4e", 0.1825, 0.173, 0.7028], ["Sn", "4e", 0.3553, 0.7354, 1.0292], ["Se", "4e", 0.0967, 0.1333, 0.372], ["Se", "4e", 0.4298, 0.6148, 0.343]], "relaxed_in": "r²SCAN+rVV10", "starting_structure": "a calculated one from the Open Quantum Materials Database"}, "ground_state": {"method": "r²SCAN+rVV10", "program": "dft", "energy_above_hull_meV_per_atom": 97, "magnetic_order": "none"}, "notes_on_the_results": {"notes": ["By Löwdin's projections, Se1's p orbital along the axis of Vzz holds 1.62 electrons, and the two across it 1.44 each on average; Se2's p orbital along the axis of Vzz holds 1.33 electrons, and the two across it 1.57 each on average. These counts move charge from anions to cations, so they compare only between sites with like neighbours, and to about 0.03 electron. In our tests such counts followed large changes of a gradient, but not always those of about 10%.", "Where the asymmetry is near 1, Vzz's sign and axis say little.", "The remaining notes are on the crystal's structure and ground state.", "The crystal's relaxation moved far from the starting structure.", "In r²SCAN+rVV10, a gap as narrow as this crystal's is often half the real one, or less."]}, "run_times": {"this_property": ["r²SCAN+rVV10 single point with electric field gradients (18 atoms, 80 k-points): 18 s on 16 vCPUs (AMD EPYC).", "r²SCAN+rVV10 single point (18 atoms, 80 k-points): 27 s on 16 vCPUs (AMD EPYC).", "Together these used 12 vCPU-minutes."]}}